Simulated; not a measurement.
{"material": "Al0.75Sc0.25N with O on 6.25% of the anion sites and compensating vacancies on 2.08% of the cation sites, stress-free", "series": ["Wurtzites with 3 O on anion sites and 1 cation vacancy, in a cell of 48 formula units, stress-free: the host changes", "Al0.75Sc0.25N with 3n O on anion sites and n cation vacancies, in a cell of 48 formula units, stress-free: the number n changes"], "method": "Plane-wave PAW DFT in our DFT code, with static nuclei, in a neutral periodic cell of 48 formula units, Al35Sc12N45O3. Structures were searched with the learned potential PET-MAD, which also proposed the steps, and relaxed on r²SCAN+rVV10's forces at the k-point (¼, ¼, ¼). Values in r²SCAN, PBEsol and LDA are each relaxed again in that functional, on its own lattice, and HSE06's are single points on the r²SCAN+rVV10 structures. Energies, gaps and charges are taken on four k-points that include Γ, after a search for lower electronic states, which also tries spin in the main method, and in the others if the gap is narrow. A gap is between the last filled and the first empty level there, a defect's included. The smooth cutoff is centred at 570 eV, or 510 eV in HSE06. The cell's size and c/a are free, and it keeps its hexagonal or cubic shape. The cations are in one fixed quasi-random arrangement. VASP 6.6.1 repeated the r²SCAN+rVV10 points at (¼, ¼, ¼) and 600 eV. Coordinations are Hoppe's effective ones, with their weighted bond lengths. PET-MAD tried each compensating vacancy or guest anion on each site in turn, separately in each stress-free phase. The layered structure is the wurtzite's own cell, relaxed with each column's mean buckling held at zero, so it needn't be a minimum. Rock salt and zinc blende have a quasi-random arrangement of their own. Two cells' levels are lined up by the mean electrostatic potential at their N atoms. There is no vibrational, surface or interface energy.", "known_errors": ["The checks against measurements give mean differences, for r²SCAN+rVV10 unless another method is named. Our marks were set beforehand. A value's is in brackets, and changes between compositions or stresses have to be within 50% of their size, with 80% going the right way.", "The lattice constant a, against AlScN and GaScN films: 0.8% off on 13 values (mark 1%); the changes are 31% off; 9 of 9 go the right way. This met our marks.", "The ratio c/a, against AlScN, AlBN, GaScN and ZnMgO films: 0.9% off on 20 values (mark 1.5%); the changes are 33% off; 12 of 12 go the right way. This met our marks.", "The HSE06 gap, against AlScN, AlBN, AlYN and ZnMgO films: 12% off on 13 values (mark 10%); the changes are 39% off; 7 of 8 go the right way. This missed our marks.", "The dopant's share past which rock salt is lower than wurtzite, against where it first appears in films: 33% off on 4 values (mark 25%). This missed our marks. It's 49% against 35 to 40% in AlScN, 37% against 58% in ZnMgO, and 19% against 30% in AlCrN.", "Other dopants weren't checked, nor the effects of vacancies or strain.", "VASP's r²SCAN+rVV10 differs by 1% on 7 energies (of 339 meV per formula unit on average).", "In undoped crystals, on 33 energies (of 350 meV per formula unit on average), the differences from the RPA are 3% for r²SCAN+rVV10, 5% for r²SCAN, 9% for PBEsol, 6% for LDA and 4% for HSE06.", "A doped cell's stress-free phases are searched twice, the second time harder. So a lower form may remain.", "Another quasi-random arrangement of the dopants changed 36 energies between phases by 5% on average, and 27 meV per formula unit at most."], "energy_over_the_wurtzite_phase_meV_per_formula_unit": {"layered hexagonal (held flat)": {"r²SCAN+rVV10": 119.4, "r²SCAN": 130.4, "PBEsol": 83.6, "LDA": 74.4, "HSE06": 120.0, "r²SCAN+rVV10 in VASP": 117.3, "methods_agree_on_the_sign": "yes"}, "rock salt": {"r²SCAN+rVV10": 154.0, "r²SCAN": 198.8, "PBEsol": 75.5, "LDA": 52.1, "HSE06": 162.9, "r²SCAN+rVV10 in VASP": 148.9, "methods_agree_on_the_sign": "yes"}, "zinc blende": {"r²SCAN+rVV10": 115.3, "r²SCAN": 115.0, "PBEsol": 109.1, "LDA": 111.9, "HSE06": 121.1, "r²SCAN+rVV10 in VASP": 114.2, "methods_agree_on_the_sign": "yes"}}, "lowest_of_these": {"r²SCAN+rVV10": "wurtzite", "r²SCAN": "wurtzite", "PBEsol": "wurtzite", "LDA": "wurtzite", "HSE06": "wurtzite", "r²SCAN+rVV10 in VASP": "wurtzite"}, "changes": {"from": "AlN with Sc on 25% of the cation sites, stress-free", "the layered hexagonal (held flat) phase's energy over the wurtzite phase's, in meV per formula unit": {"r²SCAN+rVV10": 7.8, "r²SCAN": 8.1, "PBEsol": 8.8, "LDA": 8.0, "HSE06": 10.3, "methods_agree_on_the_sign": "yes"}, "the rock salt phase's energy over the wurtzite phase's, in meV per formula unit": {"r²SCAN+rVV10": -3.7, "r²SCAN": -3.6, "PBEsol": 1.0, "LDA": -1.3, "HSE06": 2.6, "methods_agree_on_the_sign": "no"}, "the zinc blende phase's energy over the wurtzite phase's, in meV per formula unit": {"r²SCAN+rVV10": 15.5, "r²SCAN": 16.1, "PBEsol": 15.7, "LDA": 15.4, "HSE06": 17.4, "methods_agree_on_the_sign": "yes"}, "the wurtzite phase's gap, in eV": {"r²SCAN+rVV10": -0.2, "r²SCAN": -0.23, "PBEsol": -0.17, "LDA": -0.16, "HSE06": -0.19, "methods_agree_on_the_sign": "yes"}, "the wurtzite phase's last filled and first empty levels, in eV": {"HSE06": [0.25, 0.06]}}, "phases": {"wurtzite": {"search": "PET-MAD relaxed 251 starts, of which 242 kept this phase, and r²SCAN+rVV10 refined 13.", "r²SCAN+rVV10": {"a_A": 3.221, "c_A": 4.999, "c_over_a": 1.552, "mean_u": 0.3931, "least_and_most_buckling_of_a_column_A": [0.07, 0.65], "volume_per_cation_site_A3": 22.46, "by_element": {"Al": {"coordination": 4.0, "bond_A": 1.895, "bader_charge_e": 2.5}, "Sc": {"coordination": 4.1, "bond_A": 2.073, "bader_charge_e": 1.9}, "N": {"coordination": 3.8, "bond_A": 1.927, "bader_charge_e": -2.34}, "O": {"coordination": 2.8, "bond_A": 1.873, "bader_charge_e": -1.59}}}, "r²SCAN": {"a_A": 3.225, "c_A": 5.012}, "PBEsol": {"a_A": 3.228, "c_A": 4.994}, "LDA": {"a_A": 3.203, "c_A": 4.947}, "gap_eV": {"r²SCAN+rVV10": 3.73, "r²SCAN": 3.74, "PBEsol": 3.26, "LDA": 3.24, "HSE06": 4.62}, "lowest_sites_found": [{"what": "cation vacancy", "bonded_sites": ["N", "O", "O", "O"]}, {"what": "O", "bonded_sites": ["Al", "Al", "Al", "vacancy"], "nearest_vacancy_A": 1.9}, {"what": "O", "bonded_sites": ["Al", "Sc", "Sc", "vacancy"], "nearest_vacancy_A": 1.9}, {"what": "O", "bonded_sites": ["Al", "Sc", "Sc", "vacancy"], "nearest_vacancy_A": 1.9}]}, "layered hexagonal (held flat)": {"r²SCAN+rVV10": {"a_A": 3.396, "c_A": 4.237, "c_over_a": 1.248, "mean_u": 0.5, "least_and_most_buckling_of_a_column_A": [0.0, 0.0], "volume_per_cation_site_A3": 21.16, "by_element": {"Al": {"coordination": 4.6, "bond_A": 1.961, "bader_charge_e": 2.52}, "Sc": {"coordination": 4.9, "bond_A": 2.097, "bader_charge_e": 1.89}, "N": {"coordination": 4.5, "bond_A": 1.991, "bader_charge_e": -2.35}, "O": {"coordination": 3.4, "bond_A": 1.95, "bader_charge_e": -1.63}}}, "r²SCAN": {"a_A": 3.4, "c_A": 4.244}, "PBEsol": {"a_A": 3.403, "c_A": 4.231}, "LDA": {"a_A": 3.378, "c_A": 4.188}, "gap_eV": {"r²SCAN+rVV10": 2.48, "r²SCAN": 2.5, "PBEsol": 2.09, "LDA": 2.04, "HSE06": 3.38}, "last_filled_and_first_empty_levels'_shifts_from_the_wurtzite_phase_eV": {"HSE06": [0.99, -0.26]}}, "rock salt": {"search": "PET-MAD relaxed 251 starts, of which 251 kept this phase, and r²SCAN+rVV10 refined 16.", "r²SCAN+rVV10": {"a_A": 4.166, "volume_per_cation_site_A3": 18.08, "by_element": {"Al": {"coordination": 5.9, "bond_A": 2.05, "bader_charge_e": 2.53}, "Sc": {"coordination": 5.9, "bond_A": 2.144, "bader_charge_e": 1.91}, "N": {"coordination": 5.8, "bond_A": 2.069, "bader_charge_e": -2.37}, "O": {"coordination": 4.7, "bond_A": 2.075, "bader_charge_e": -1.58}}}, "r²SCAN": {"a_A": 4.172}, "PBEsol": {"a_A": 4.168}, "LDA": {"a_A": 4.133}, "gap_eV": {"r²SCAN+rVV10": 2.27, "r²SCAN": 2.29, "PBEsol": 1.8, "LDA": 1.74, "HSE06": 3.12}, "last_filled_and_first_empty_levels'_shifts_from_the_wurtzite_phase_eV": {"HSE06": [0.73, -0.78]}, "lowest_sites_found": [{"what": "cation vacancy", "bonded_sites": ["N", "N", "N", "O", "O", "O"]}, {"what": "O", "bonded_sites": ["Al", "Al", "Sc", "Sc", "Sc", "vacancy"], "nearest_vacancy_A": 2.1}, {"what": "O", "bonded_sites": ["Al", "Al", "Sc", "Sc", "Sc", "vacancy"], "nearest_vacancy_A": 2.1}, {"what": "O", "bonded_sites": ["Al", "Al", "Sc", "Sc", "Sc", "vacancy"], "nearest_vacancy_A": 2.1}]}, "zinc blende": {"search": "PET-MAD relaxed 251 starts, of which 251 kept this phase, and r²SCAN+rVV10 refined 7.", "r²SCAN+rVV10": {"a_A": 4.488, "volume_per_cation_site_A3": 22.6, "by_element": {"Al": {"coordination": 4.0, "bond_A": 1.898, "bader_charge_e": 2.49}, "Sc": {"coordination": 4.0, "bond_A": 2.064, "bader_charge_e": 1.88}, "N": {"coordination": 3.8, "bond_A": 1.932, "bader_charge_e": -2.32}, "O": {"coordination": 2.8, "bond_A": 1.837, "bader_charge_e": -1.68}}}, "r²SCAN": {"a_A": 4.494}, "PBEsol": {"a_A": 4.493}, "LDA": {"a_A": 4.456}, "gap_eV": {"r²SCAN+rVV10": 2.44, "r²SCAN": 2.46, "PBEsol": 2.01, "LDA": 2.01, "HSE06": 3.16}, "last_filled_and_first_empty_levels'_shifts_from_the_wurtzite_phase_eV": {"HSE06": [0.57, -0.89]}, "lowest_sites_found": [{"what": "cation vacancy", "bonded_sites": ["N", "O", "O", "O"]}, {"what": "O", "bonded_sites": ["Al", "Al", "Sc", "vacancy"], "nearest_vacancy_A": 1.9}, {"what": "O", "bonded_sites": ["Al", "Al", "Al", "vacancy"], "nearest_vacancy_A": 1.9}, {"what": "O", "bonded_sites": ["Al", "Al", "Sc", "vacancy"], "nearest_vacancy_A": 1.9}]}}, "r²SCAN+rVV10_structure_of_the_wurtzite_phase": {"cell_A": [[9.664, 0.0, 0.0], [0.0, 11.159, 0.0], [0.0, 0.0, 9.999]], "fractional_positions": {"Al": "0.9985 0.0017 0.0015; 0.1548 0.2500 0.0017; 0.9980 0.1631 0.2517; 0.1636 0.4139 0.2548; 0.9932 0.0003 0.5023; 0.1503 0.2512 0.5027; 0.9919 0.1669 0.7527; 0.1532 0.4137 0.7493; 0.9965 0.4980 0.9985; 0.0042 0.6689 0.2522; 0.1574 0.9178 0.2555; 0.9924 0.4980 0.5055; 0.1549 0.7528 0.5070; 0.9909 0.6639 0.7484; 0.1585 0.9191 0.7486; 0.3289 0.1750 0.2619; 0.5043 0.4106 0.2682; 0.5096 0.2460 0.5021; 0.5066 0.7535 0.9950; 0.5067 0.9202 0.2563; 0.5126 0.7520 0.5069; 0.5060 0.9147 0.7470; 0.8338 0.2483 0.0011; 0.6689 0.1613 0.2579; 0.6749 0.9974 0.5043; 0.8330 0.2493 0.5043; 0.6739 0.1649 0.7495; 0.8361 0.4164 0.7548; 0.6708 0.5035 0.9982; 0.8407 0.7486 0.0003; 0.8382 0.9178 0.2540; 0.6783 0.5022 0.5077; 0.8348 0.7497 0.5016; 0.6785 0.6713 0.7539; 0.8400 0.9145 0.7489", "Sc": "0.1641 0.7483 0.9887; 0.3317 0.0038 0.0047; 0.4995 0.2634 0.0029; 0.3323 0.9944 0.4837; 0.3258 0.1656 0.7355; 0.5046 0.4186 0.7336; 0.3334 0.6690 0.2537; 0.3255 0.4915 0.4804; 0.3339 0.6682 0.7315; 0.6754 0.9985 0.9941; 0.8371 0.4130 0.2439; 0.6683 0.6691 0.2409", "N": "0.9998 0.0019 0.1927; 0.1612 0.2503 0.1930; 0.9939 0.1625 0.4422; 0.1374 0.4071 0.4414; 0.9973 0.0046 0.6920; 0.1432 0.2544 0.6905; 0.9945 0.1652 0.9441; 0.0162 0.5081 0.1850; 0.1581 0.7584 0.1957; 0.9978 0.6625 0.4448; 0.1453 0.9109 0.4435; 0.9955 0.5007 0.6957; 0.1462 0.7558 0.6995; 0.9878 0.6545 0.9360; 0.1562 0.9258 0.9376; 0.3314 0.0042 0.2246; 0.5012 0.2463 0.2130; 0.3282 0.1840 0.4554; 0.5231 0.4100 0.4619; 0.3325 0.9825 0.6951; 0.5136 0.2391 0.6910; 0.3198 0.1807 0.9443; 0.3357 0.4866 0.2536; 0.4989 0.7664 0.1824; 0.3333 0.6846 0.4701; 0.5203 0.9105 0.4444; 0.3137 0.4889 0.6934; 0.5223 0.7537 0.6941; 0.5015 0.9111 0.9348; 0.6705 0.9991 0.2031; 0.8324 0.2348 0.1908; 0.6719 0.1614 0.4482; 0.8326 0.4142 0.4514; 0.6740 0.9990 0.6984; 0.8325 0.2519 0.6952; 0.6741 0.1746 0.9376; 0.8330 0.4147 0.9507; 0.6530 0.4908 0.1853; 0.8491 0.7569 0.1900; 0.6711 0.6644 0.4488; 0.8349 0.9140 0.4452; 0.6866 0.5112 0.6966; 0.8363 0.7528 0.6915; 0.6720 0.6688 0.9495; 0.8508 0.9071 0.9378", "O": "0.1322 0.4013 0.9330; 0.5254 0.4274 0.9326; 0.3503 0.6844 0.9370"}}, "run_times": ["one phase's search with PET-MAD, and its r²SCAN+rVV10 relaxations in our DFT code, 2 runs (95 atoms): 926 to 4,198 s each on 4 vCPUs (AMD EPYC).", "one phase's search with PET-MAD, and its r²SCAN+rVV10 relaxations in our DFT code, 4 runs (95 atoms): 887 to 1,612 s each on 8 vCPUs (AMD EPYC, Intel Xeon).", "one route's r²SCAN+rVV10 relaxations and elastic bands in our DFT code, with starts and steps from PET-MAD (95 atoms): 552 s on 8 vCPUs (AMD EPYC).", "r²SCAN+rVV10 single points in our DFT code, with a search for lower electronic states and Bader charges (95 atoms): 909 s on 8 vCPUs (Intel Xeon).", "the phases, bands and saddle relaxed again in r²SCAN, in our DFT code, with steps from PET-MAD (95 atoms): 441 s on 8 vCPUs (AMD EPYC).", "r²SCAN single points in our DFT code, with a search for lower electronic states (95 atoms): 542 s on 8 vCPUs (Intel Xeon).", "the phases, bands and saddle relaxed again in PBEsol, in our DFT code, with steps from PET-MAD (95 atoms): 874 s on 8 vCPUs (Intel Xeon).", "PBEsol single points in our DFT code, with a search for lower electronic states (95 atoms): 175 s on 8 vCPUs (Intel Xeon).", "the phases, bands and saddle relaxed again in LDA, in our DFT code, with steps from PET-MAD (95 atoms): 386 s on 8 vCPUs (Intel Xeon).", "LDA single points in our DFT code, with a search for lower electronic states (95 atoms): 168 s on 8 vCPUs (Intel Xeon).", "HSE06 single points in our DFT code, with a search for lower electronic states (95 atoms): 1,226 s on 16 vCPUs (Intel Xeon)."]}